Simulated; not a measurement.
{"material": "amorphous Ge₂₆Si₂₅Ag₁₂Se₃₇", "family": "infrared chalcogenide glasses", "design": {"base": "Se", "second": "Ge", "second_percent": 26, "third": "Ag", "third_percent": 12, "fourth": "Si", "fourth_percent": 25}, "nominal_atomic_percent": {"Ag": 12.0, "Ge": 26.0, "Se": 37.0, "Si": 25.0}, "method": "One cell of this glass, which learned potentials quenched from the melt and DFT then relaxed. One cell's values scatter about the glass's. The melts were cooled under a load, which was chosen to bring six trial glasses near their measured densities. So fast a quench leaves more disorder than a real glass has, and the composition may really crystallise or unmix. VASP then calculated the cells in r²SCAN+rVV10 at one k-point, without spin. A cell counts as relaxed if no force is over 0.15 eV/Å. A learned potential proposes how the ions follow a strain or a field, and directions in which it slides are pinned. That can leave one cell's modulus a fifth too high. The moduli are Voigt's averages, an upper bound. Neighbours are counted within 0.4 Å of the sum of their covalent radii but not across four-membered rings, and their means are over the atoms. The mean bond length averages each kind of bond's median. The formation energy is from the elements' crystals and molecules, whose runs had their own cutoff and k-meshes, with no correction. The electrons' responses are plain r²SCAN's. The spectrum is of independent electrons on a finer mesh, with the empty bands raised by HSE06's shift. Tauc's line is fitted where α is 100,000 to 400,000 per cm. The index is at 1550 nm, from that spectrum alone. The index leaves out the defects' absorption, below the Tauc gap or under 0.25 eV in r²SCAN. A nearly gapless cell's index can be a fifth from the others'.", "check_against_measurements": {"summary": "Against measurements on chalcogenide films and glasses, this method's mean error, and its root-mean-square error in a change, were: density 3% low and 4% (32 cases, and 1 with no value); Young's modulus 14% low and 20% (32 cases); index 7% high and 11% (18 cases); dielectric constant κ 4% high and 24% (8 cases, and 2 with no value); Tauc gap 22% low and 29% (27 cases). Over amorphous materials of all sorts, they were 1% high and 2% for 50 bond lengths, and 1% high and 13% for 53 coordination numbers. Between like materials the Tauc gap did no better than predicting no change. There were too few cases to judge dielectric constant κ. No formation energy or thermal conductivity was compared.", "properties": {"density": {"bar": "met", "least_change_taken_as_resolved": "10%"}, "Young's modulus": {"bar": "missed, with an error in a change of 20%, against a bar of 13% and 44% for predicting no change", "least_change_taken_as_resolved": "22%"}, "refractive index": {"bar": "missed, with an error in a change of 11%, against a bar of 3.5% and 22% for predicting no change", "least_change_taken_as_resolved": "13%"}, "mean bond length": {"bar": "missed, with an error in a change of 2.7% among films, against a bar of 2% and 22% for predicting no change", "least_change_taken_as_resolved": "4%"}, "mean coordination number": {"bar": "missed, with an error in a change of 13% (15% among films), against a bar of 10% and 69% for predicting no change", "least_change_taken_as_resolved": "17%"}}, "failed": {"Tauc gap, between like materials": "an error in a change of 29%, against a bar of 9% and 24% for predicting no change"}}, "atoms_in_the_cell": {"Ag": 12, "Ge": 26, "Se": 37, "Si": 25}, "density_g_per_cm3": 4.695, "youngs_modulus_gpa": 46.072, "mean_coordination": 3.78, "mean_bond_length_angstrom": 2.513, "formation_energy_ev_per_atom": -0.051, "bulk_modulus_gpa": 35.592, "shear_modulus_gpa": 17.937, "failures": [], "structure_from_the_learned_potential": {"cubic_cell_side_angstrom": 13.299, "positions_angstrom": {"Ag": [[10.548, 12.42, 0.73], [8.757, 10.238, 7.978], [12.488, 12.296, 10.052], [1.062, 6.355, 8.525], [10.842, 9.466, 9.942], [12.983, 7.824, 10.704], [6.784, 8.442, 7.313], [8.689, 7.772, 9.337], [1.527, 12.864, 11.648], [1.23, 6.55, 12.695], [2.517, 4.111, 12.093], [4.162, 6.104, 0.019]], "Ge": [[11.116, 2.171, 10.044], [8.997, 8.765, 11.858], [7.508, 1.442, 2.841], [0.033, 9.407, 12.71], [10.755, 8.031, 0.315], [11.133, 2.787, 2.339], [6.861, 6.216, 10.26], [4.565, 5.362, 10.878], [9.852, 5.711, 12.855], [13.243, 1.507, 11.158], [7.138, 10.521, 11.627], [5.758, 13.202, 3.884], [1.109, 12.101, 4.463], [9.87, 0.625, 2.609], [0.01, 5.181, 10.895], [10.882, 4.551, 10.848], [6.934, 11.309, 9.249], [10.623, 8.74, 7.169], [12.0, 7.196, 8.424], [12.806, 13.077, 7.654], [0.424, 6.638, 3.635], [1.077, 3.688, 1.174], [7.167, 3.893, 2.282], [2.806, 6.261, 4.132], [8.307, 5.266, 6.747], [10.235, 12.172, 8.774]], "Se": [[2.762, 8.138, 0.803], [1.934, 10.366, 11.245], [7.911, 1.649, 7.38], [4.679, 3.165, 7.746], [10.263, 5.552, 8.691], [1.801, 10.157, 3.228], [5.873, 7.363, 2.664], [11.524, 11.032, 12.087], [0.426, 12.82, 1.021], [7.639, 6.695, 12.55], [2.249, 5.169, 6.203], [5.352, 8.888, 11.645], [12.638, 5.167, 5.259], [6.741, 0.805, 0.452], [11.664, 2.034, 7.568], [12.356, 2.811, 13.256], [9.042, 7.651, 2.051], [9.322, 0.428, 10.542], [7.683, 10.632, 1.792], [5.461, 1.104, 10.352], [4.584, 10.921, 8.878], [4.142, 11.57, 0.72], [11.561, 10.199, 2.476], [1.865, 0.159, 7.79], [3.11, 1.57, 12.418], [3.6, 6.665, 9.041], [5.223, 0.067, 6.207], [1.055, 3.28, 9.786], [9.272, 3.618, 5.108], [9.181, 7.389, 5.606], [9.144, 3.726, 0.837], [7.7, 3.924, 10.097], [0.411, 2.383, 3.355], [12.986, 5.749, 1.552], [1.052, 9.607, 7.143], [8.777, 11.165, 5.18], [3.783, 2.586, 4.419]], "Si": [[5.937, 6.391, 6.078], [4.662, 7.766, 4.574], [4.144, 4.454, 3.146], [12.23, 8.491, 3.918], [12.235, 12.042, 5.457], [6.831, 11.069, 3.896], [12.38, 9.752, 5.903], [4.255, 5.341, 7.272], [4.578, 1.839, 0.767], [5.521, 3.357, 9.856], [10.407, 6.981, 3.681], [3.579, 9.745, 12.735], [2.16, 11.586, 6.506], [9.875, 0.585, 7.008], [4.452, 11.267, 6.635], [0.328, 10.579, 1.549], [6.169, 5.426, 3.898], [5.643, 9.696, 5.4], [5.111, 4.073, 1.023], [6.381, 11.749, 0.301], [10.878, 4.692, 3.887], [10.186, 13.021, 4.838], [1.532, 0.451, 2.838], [3.851, 0.947, 2.806], [7.312, 0.412, 9.24]]}}, "structure_relaxed_by_dft": {"cubic_cell_side_angstrom": 13.402, "positions_angstrom": {"Ag": [[10.697, 12.512, 0.75], [8.822, 10.327, 7.956], [12.906, 12.353, 10.197], [0.974, 6.244, 8.328], [10.77, 9.828, 10.034], [12.498, 7.977, 11.254], [6.883, 8.322, 7.347], [8.818, 7.883, 9.365], [1.596, 13.057, 12.102], [1.231, 6.791, 12.668], [2.413, 4.234, 12.112], [4.19, 6.103, 13.277]], "Ge": [[11.232, 2.25, 10.106], [9.083, 8.771, 11.927], [7.538, 1.4, 2.874], [0.28, 9.538, 12.916], [10.845, 8.001, 0.285], [11.034, 2.892, 2.214], [6.809, 6.404, 10.15], [4.542, 5.392, 10.862], [9.923, 5.694, 12.875], [13.278, 1.444, 11.283], [7.233, 10.616, 11.782], [5.74, 13.303, 3.933], [1.168, 12.259, 4.619], [9.927, 0.636, 2.59], [0.172, 5.422, 10.662], [11.109, 4.667, 10.867], [7.034, 11.366, 9.347], [10.732, 8.725, 7.289], [12.154, 7.369, 8.805], [12.66, 13.126, 7.632], [0.451, 6.704, 3.565], [1.077, 3.752, 1.101], [7.192, 3.848, 2.323], [2.857, 6.35, 4.098], [8.402, 5.401, 6.794], [10.47, 12.255, 8.739]], "Se": [[2.911, 8.145, 0.888], [2.073, 10.563, 11.512], [7.869, 1.497, 7.341], [4.432, 2.996, 7.884], [10.389, 5.704, 8.786], [1.876, 10.319, 3.346], [6.135, 7.498, 2.911], [11.766, 11.138, 12.193], [0.369, 12.992, 1.195], [7.697, 6.678, 12.478], [2.238, 5.12, 6.111], [5.43, 8.998, 11.803], [12.698, 5.245, 5.216], [6.805, 0.789, 0.474], [11.689, 2.082, 7.593], [12.406, 2.873, 13.309], [9.093, 7.715, 1.976], [9.521, 0.409, 10.501], [7.785, 10.792, 1.905], [5.709, 1.17, 10.521], [4.64, 11.095, 9.022], [4.251, 11.623, 0.907], [11.678, 10.3, 2.526], [1.587, 13.084, 8.329], [3.209, 1.682, 12.47], [3.525, 6.539, 8.958], [4.99, 0.075, 6.216], [1.047, 3.123, 9.966], [9.377, 3.68, 5.081], [9.299, 7.535, 5.616], [9.099, 3.671, 0.699], [7.686, 4.15, 9.654], [0.54, 2.5, 3.319], [13.103, 5.836, 1.464], [0.967, 9.489, 7.157], [8.777, 11.306, 5.26], [3.942, 2.656, 4.405]], "Si": [[5.979, 6.195, 6.165], [4.776, 7.765, 4.764], [4.222, 4.542, 3.115], [12.292, 8.507, 3.901], [12.305, 12.052, 5.396], [6.81, 11.163, 3.991], [12.412, 9.742, 5.919], [4.222, 5.157, 7.251], [4.643, 1.905, 0.755], [5.542, 3.394, 9.832], [10.434, 7.058, 3.626], [3.699, 9.82, 12.977], [2.111, 11.488, 6.702], [9.913, 0.591, 7.001], [4.454, 11.319, 6.758], [0.383, 10.716, 1.667], [6.25, 5.431, 3.934], [5.73, 9.742, 5.585], [5.195, 4.159, 0.996], [6.456, 11.843, 0.383], [10.934, 4.784, 3.853], [10.25, 13.108, 4.833], [1.603, 0.52, 2.94], [3.92, 1.003, 2.794], [7.444, 0.375, 9.32]]}}, "run_times": ["melt and quench on the learned potential PET-MAD-S 1.6 (with VASP's single points, to correct its pressure), 6 runs (100 atoms): 5,551 to 8,156 s each on 4 vCPUs (AMD EPYC).", "r²SCAN+rVV10 relaxation in VASP, 6 runs (100 atoms): 477 to 1,130 s each on 16 vCPUs (AMD EPYC).", "r²SCAN response to a field in VASP, with no result, 3 runs: 96 to 108 s each on 16 vCPUs (AMD EPYC, Intel Xeon).", "r²SCAN+rVV10 elastic constants in VASP, 6 runs (100 atoms): 584 to 996 s each on 16 vCPUs (AMD EPYC, Intel Xeon).", "HSE06 levels in VASP, 4 runs (100 atoms): 170 to 299 s each on 16 vCPUs (AMD EPYC).", "r²SCAN optical spectrum in VASP, 4 runs (100 atoms): 407 to 754 s each on 16 vCPUs (AMD EPYC).", "r²SCAN response to a field in VASP (100 atoms): 4,167 s on 16 vCPUs (AMD EPYC).", "r²SCAN+rVV10 force constants in VASP (100 atoms): 693 s on 16 vCPUs (AMD EPYC)."]}